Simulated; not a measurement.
{"formula": "Ba2PdGa", "space_group": "R3m", "property": "optical response and colour of a metal", "method": {"name": "r²SCAN+rVV10", "program": "dft", "known_error": "In our tests on 21 metals, its reflectance near 633 nm missed the measured one by 4 percentage points in the median, but by 19 to 28 in copper, TiN and AuAl₂, and in an earlier test by 38 in VN."}, "notes": ["The spectrum is that of independent particles, without local fields or spin–orbit coupling. The free electrons' damping isn't calculated, but taken as 0.1 eV. The transitions between bands are smeared by 0.1 eV, and their lifetimes, which would smooth peaks and dips, are left out.", "A reflectance is a flat surface's at normal incidence, and the colour is that of its mirror reflection in daylight. They and ε are means over polarisations. The film is free-standing and has that mean ε, and the sunlight is AM1.5G. The sphere is far smaller than the wavelength, and a value for a range is a mean over photon energy. The dip is the lowest clear local minimum from 390 to 750 nm, and its place is only rough.", "These are the figures of the magnetic order that is given, and can change much with that order. The plasma energy and colour can be far off if the moments are false. Local fields would change ε most for light polarised perpendicular to its layers.", "The lowest plasmon is taken as the first energy at which ε₁ rises through zero with an ε₂ under 2, or under 5 if that zero is sharp. The strongest peak of energy loss can lie far higher."], "caution": "The crystal's structure or ground state is in some doubt; see the notes after the results.", "structure": {"cell": {"a": 4.511, "c": 25.917}, "sites": [["Ba", "3a", 0, 0, 0], ["Ba", "3a", 0, 0, 0.1651], ["Pd", "3a", 0, 0, 0.4159], ["Ga", "3a", 0, 0, 0.7492]], "relaxed_in": "r²SCAN+rVV10", "starting_structure": "a calculated one from the Alexandria database"}, "values": {"unscreened_plasma_energy_of_free_electrons_eV": 2.74, "least_unscreened_plasma_energy_over_polarisations_eV": 1.96, "polarisation_of_plasmon_and_onset": "across c", "lowest_plasmon_eV": 5.55, "interband_onset_eV": null, "reflectance_percent": {"450 nm": 42, "550 nm": 61, "633 nm": 61, "650 nm": 61}, "permittivity_at_633_nm": {"ε1": -8.1, "ε2": 9.3}, "dip_in_reflectance": {"wavelength_nm": 400, "reflectance_percent": 25}, "interband_ε2": {"0.5 eV": 43, "0.75 eV": 23, "1 eV": 23, "1.25 eV": 29, "1.5 eV": 20, "2 eV": 8.6, "3 eV": 3.7, "5 eV": 2.5}, "plasmonic_quality_−ε1/ε2_at_633_nm": 0.87, "colour_CIELAB": {"L*": 82, "a*": -5, "b*": 18, "C*": 19}, "sunlight_absorbed_by_an_opaque_piece_percent": 43, "daylight_through_a_10_nm_film_percent": 54, "width_of_hyperbolic_range_eV": 0.0, "absorption_of_a_small_sphere_in_water_um2_per_um3": {"400 to 700 nm": 42, "700 to 1350 nm": 6.9}, "mean_interband_ε2_from_800_to_2500_nm": 27}, "ground_state": {"method": "r²SCAN+rVV10", "program": "dft", "energy_above_hull_meV_per_atom": 6, "magnetic_order": "ferromagnetic", "kind_of_order_is_decided_in_this_method": false}, "notes_on_the_results": {"notes": ["The free electrons' plasma energy is 2.74 eV (3.1 across c and 2.0 along c). The plasmon is given for light polarised across c, where the crystal conducts best. That polarisation's ε₁ first rises through zero at 0.88 eV, but with an ε₂ of 24 that is too damped to count as a plasmon. The lowest zero that is sharp, or has little loss, is the plasmon at 5.55 eV. By axis, the lowest plasmons are: 5.55 eV (a zero at 0.88 eV is too damped) across c and 5.44 eV (a zero at 0.32 eV is too damped) along c.", "Up to 8 eV, the mean ε₂ of the transitions between bands has local peaks of 31 at 1.2 eV, 6.2 at 3.7 eV and 2.2 at 6.6 eV. For light polarised across c, the ε₂ of the transitions between bands is already over 1 at 0.3 eV, the lowest energy that is looked at, so no onset is given. A clear window, in which it stays under 1 just above the plasmon, is looked for only where the plasmon lies under 5 eV.", "At 633 nm, by axis, ε is −12 + 10i across c and −1.1 + 7.3i along c. Depending on the polarisation, it reflects 71% across c and 41% along c, a contrast of 30 points.", "Between 0.5 and 5 eV, a small sphere of it in water absorbs with its most prominent peak at 4.96 eV, where its cross-section for each volume is 116 μm² per μm³ and ε is −1.4 + 2.7i for the polarisation that absorbs most. The sphere's plasmon needs ε₁ near −3.5 and a small ε₂.", "From 2.31 eV to 3.14 eV, ε₁ is negative for one polarisation and positive for another, and that is the widest of several such stretches. But to count as hyperbolic it has to be larger in size than ε₂ in both, and no such range is 0.05 eV wide. Within that stretch it comes nearest at 2.68 eV, where ε is −3.0 + 2.8i across c and 2.0 + 5.1i along c.", "The remaining notes are on the crystal's structure and ground state.", "The magnetic order is undecided, since no order with opposed spins was tried. DFT often gives a metal weak moments that the real one lacks, so this one's may not be real."]}, "run_times": {"this_property": ["r²SCAN+rVV10 single point with independent-particle optics (4 atoms, 1,350 k-points, 56 empty bands, spin-polarised): 5.2 min on 16 vCPUs (AMD EPYC)."]}}